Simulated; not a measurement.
{"formula": "Ag2US3", "space_group": "C2/m", "property": "orbital make-up of the electronic states", "method": {"name": "r²SCAN, with Löwdin's projections of the states", "program": "our DFT code", "known_error": "In our tests on 61 crystals, our DFT code and VASP agreed within 0.05 eV on a centre and 1 point on a share nine times in ten, but another choice of orbitals often changes a share by 10 to 60% of itself, and typically moves a centre by 0.1 eV, or by 0.3 for an early metal's d and 0.7 for a metal's p."}, "notes": ["Our DFT code projects the states on free atoms' orbitals, made orthogonal by Löwdin's method, and our own script averages over energy, so counts and shares are approximate.", "A shell's centre is the mean energy of the middle 80% of its filled states, over all its element's atoms, and its marks are the means around their 10% and 90% points. Its count includes its share of the bonds, so a formally empty shell has one too.", "Energies are from the valence-band top, and states are counted down to −12 eV, or −17 for U 6d and S 3p. A shell may have gaps between its marks, so its centre is a mean and needn't be a level. Weight in a distant band can pull a mark far out, and the centre too.", "In reality the 5f states of U are much changed by spin–orbit coupling and by correlation, which are left out, so their figures are only a rough guide.", "The shares of the highest filled and the lowest empty state are means over any states that are degenerate with them. Those within 0.3 eV can differ, since a flatter band nearby can outweigh that state.", "The rest of the states lies in shells that aren't named, such as most elements' outer s, or in no orbital, as between the atoms. Most metals' empty p shells aren't projected on, so their neighbours' counts and shares take in part of that weight.", "The d shell of U is wide enough to take in part of the neighbours' states, so its weight in the filled states can be too high.", "The remaining notes are on the crystal's structure and ground state.", "A partly filled 5f shell has several states in r²SCAN, and a calculation can end in one that is up to 0.1 eV per atom above the lowest, with another gap and another ranking of the magnetic orders.", "The ground state's moments on uranium are the spins alone, without the orbital moments that spin–orbit coupling brings. The real moments on uranium, and their order, may be quite different, or they may vanish.", "r²SCAN puts the filled 5f levels of uranium too high and the empty ones too low, so the real gap may be much wider than r²SCAN's.", "The ground state's two gaps alone don't show whether spin–orbit coupling has inverted the bands.", "With spin–orbit coupling a gap in r²SCAN is usually too narrow, unless the bands are inverted, so it needn't be nearer the real one than the gap without.", "r²SCAN can choose the wrong magnetic order, or give one to a crystal that really has none."], "caution": "The crystal's structure or ground state is in some doubt; see the notes after the results.", "structure": {"cell": {"a": 15.344, "b": 4.182, "c": 9.225, "beta": 111.12}, "sites": [["Ag", "4i", 0.171, 0, 0.4507], ["Ag", "4i", 0.316, 0, 0.1118], ["U", "2a", 0, 0, 0], ["U", "2d", 0, 0.5, 0.5], ["S", "4i", 0.0025, 0, 0.7009], ["S", "4i", 0.3151, 0, 0.3737], ["S", "4i", 0.378, 0, 0.9089]], "relaxed_in": "r²SCAN", "starting_structure": "a calculated one from the Alexandria database"}, "values": {"filled_shells": {"Ag 4d": {"electrons_per_atom": 9.8, "centre_eV": -4.16, "lower_mark_eV": -5.3, "upper_mark_eV": -2.4}, "U 6d": {"electrons_per_atom": 2.3, "centre_eV": null, "lower_mark_eV": null, "upper_mark_eV": -2.1}, "U 5f": {"electrons_per_atom": 2.9, "centre_eV": -0.99, "lower_mark_eV": -2.9, "upper_mark_eV": -0.3}, "S 3p": {"electrons_per_atom": 4.6, "centre_eV": -3.34, "lower_mark_eV": -5.5, "upper_mark_eV": -1.4}}, "shares_within_0.3_eV_of_the_valence_band_top_percent": {"U 5f": 79, "S 3p": 13, "Ag 4d": 3, "U 6d": 2, "the rest": 2}, "shares_within_0.3_eV_of_the_conduction_band_bottom_percent": {"U 5f": 85, "S 3p": 7, "U 6d": 3, "Ag 4d": 1, "the rest": 4}, "shares_of_the_highest_filled_state_percent": {"U 5f": 64, "S 3p": 25, "Ag 4d": 7, "U 6d": 1, "the rest": 4}, "shares_of_the_lowest_empty_state_percent": {"U 5f": 92, "S 3p": 5, "the rest": 2}, "other_spins_edge_below_the_valence_band_top_eV": 0.59, "other_spins_edge_above_the_conduction_band_bottom_eV": 0.83, "top_and_bottom_have_opposite_spins": false}, "ground_state": {"method": "r²SCAN", "program": "our DFT code", "energy_above_hull_meV_per_atom": 35, "magnetic_order": "ferromagnetic", "kind_of_order_is_decided_in_this_method": false}, "notes_on_the_results": {"notes": ["Part of U 6d lies far down, among the s bands, which pull its lower mark down to −13.2 eV, and can pull its centre too, which comes out at −5.20 eV, so neither is given as a value.", "The remaining notes are on the crystal's structure and ground state.", "The magnetic order is undecided, since the lowest states are too close to rank with confidence.", "The gap depends on the order: in r²SCAN and on the same k-points, another state, with opposed spins and no net moment, has a gap that is 0.31 eV wider."]}, "run_times": {"this_property": ["Our DFT code, r²SCAN single point with density of states (12 atoms, 196 k-points, 1,372-point k-mesh for the density of states, spin-polarised): 6.8 min on 16 vCPUs (Intel Xeon)."]}}